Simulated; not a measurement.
{"property": "XPS core-level shifts at a defect", "host": "α-Al₂O₃", "formula": "Al2O3", "space_group": "R-3c", "defect": "Ca on a site of Al next to a vacancy of O", "symbol": "Ca_Al–v_O(+1)", "charge": 1, "series": ["Core-level shifts of Ca in α-Al₂O₃", "Core-level shifts of the host's atoms around a guest on a site of Al next to a vacancy of O in α-Al₂O₃"], "method": "Every value is calculated by DFT, and not measured, in the plane-wave PAW program VASP 6.6.1. The cell has 190 sites, on a lattice from r²SCAN in our DFT code, with one mean-value k-point, a cutoff of 410 eV and the PAW files Al_GW, Ca_sv and O. The start is the lowest state of this charge in an earlier search of many sites, shapes and spins, in r²SCAN and HSE06. Its relaxation is in the meta-GGA r²SCAN, as a closed shell. That state's bonds, charges and core levels are used to choose at most three atoms, within 5.5 Å of the defect. On that structure, r²SCAN, the screened hybrid HSE06 and the GGA PBEsol give each one's binding energy as the difference of two total energies (ΔSCF), without and with a whole core hole. Its electron leaves the cell, the valence electrons relax, and the atoms and the other core electrons are held. The hole has no spin, and there is no spin–orbit coupling. Such an energy holds a constant of the PAW file, so only its shift is given, from a reference in the same supercell. Our own code aligns each cell with the perfect one by its far atoms' core levels, and takes out the potential of a charged defect's images, as Kumagai and Oba's point charges (Phys. Rev. B 89, 195205) in the crystal's calculated static permittivity. Bader charges are from critic2, with the smooth valence density summed in the whole density's basins, so they can differ from all-electron ones. The warm-ups start from neutral atoms' density, which in a charged cell draws a harmless warning from VASP's mixer (BRMIX).", "definitions": "A positive shift is to a higher binding energy. It's that between two peaks of one sample, with one Fermi level, in the limit of few defects. A defect that moves the Fermi level also moves all the peaks together, which isn't counted. A charged defect's own potential is counted, with no screening by free carriers or by a nearby defect of the other sign. The initial-state part is from the Kohn–Sham core level in the ground state, and the screening part is the rest, which is negative where the electrons screen the hole better than at the reference. The final state is the one that an SCF with a closed shell reached, and there are no satellites, widths or intensities. Few atoms lie beside a dilute defect, so a shift doesn't show that its peak could be seen. A small v is a vacancy.", "lab_check": "This method missed its lab check, whose mark was a mean miss of 25%. On 36 shifts of a host's atom with one or two known bonds changed, r²SCAN's mean miss was 0.63 eV, or 56% of the measured shifts' mean size (59% in HSE06 and 52% in PBEsol). Of the 34 that were measured at 0.3 eV or more, it gave 33 the right sign and 1 almost no shift, but it gave the smaller shift of Si–H in silicon the wrong sign. All are lines of O, C, Si, Ge or As, so no metal's line was checked, and none was measured at a lone defect in a bulk crystal. They are of the same bond at a surface, at an interface or in a film, where its strain, screening and charge differ. Our shift was too large in 13 of the 14 where our defect was charged (mostly O–H), and too small in 15 of the 22 where it was neutral. On 6 shifts between two forms of a guest, mostly in heavily doped or implanted samples, r²SCAN's mean miss was 2.55 eV (89%), with every sign right. Most of that miss is from two shifts in SiO₂ between forms of opposite charge, which it made about 2.5 times too large.", "known_error": "In our tests in r²SCAN, a cell about twice as large moved 35 shifts at 16 charged defects by a mean 0.02 eV (1.5% of their mean size) and at most 0.08, and 12 shifts at 6 neutral ones by a mean 0.04 eV (6%) and at most 0.15, at a deep defect in silicon. A cutoff of 600 eV with harder PAW files for the light elements moved 20 shifts by a mean 0.01 eV (0.7%). Like atoms' core levels in the perfect cells differ by up to 0.04 eV, and mostly by under 0.01, so a shift of under 0.1 eV means little. Searching 61 defects again, with three times the random moves, found a lower state at 7 of their 183 stable charges (4%).", "notes": ["In our tests on a few gas molecules, the frozen core of this PAW file for Al put two Al 2p shifts a mean 0.15 eV (12%) off all-electron ΔSCF's in PySCF."], "lines": [{"line": "Ca 2p", "atom": "Ca1", "which": "the defect's own Ca", "neighbours_in_r²SCAN": "7 O at 2.10 to 2.87 Å", "Bader_charge_in_r²SCAN_e": 1.51, "against": "the line of Ca_Al(-1) in the same crystal", "shift_eV": {"r²SCAN": 2.34, "HSE06": 2.41, "PBEsol": 2.18}, "agreement_between_methods": "The three methods agree on the sign. They span 0.23 eV, or 10% of their mean size.", "parts_in_r²SCAN_eV": {"initial_state": 2.59, "screening": -0.25}, "alignment_and_images_included_in_r²SCAN_eV": 0.64, "reference_sites_in_r²SCAN": [{"neighbours": "6 O at 2.08 to 2.29 Å", "Bader_charge_e": 1.49}]}, {"line": "O 1s", "atom": "O11", "which": "the O whose bonds the defect changes most, or one of several such, which is on or near a site of its own, 2.5 Å from the nearest part of the defect", "neighbours_in_r²SCAN": "3 Al at 1.82 to 1.90 Å and 1 Ca at 2.49 Å", "Bader_charge_in_r²SCAN_e": -1.64, "against": "the line of O in the perfect crystal", "shift_eV": {"r²SCAN": -0.49, "HSE06": -0.49, "PBEsol": -0.46}, "agreement_between_methods": "The three methods agree on the sign. They span 0.03 eV, or 6% of their mean size.", "parts_in_r²SCAN_eV": {"initial_state": -0.46, "screening": -0.03}, "alignment_and_images_included_in_r²SCAN_eV": 0.3, "reference_sites_in_r²SCAN": [{"neighbours": "4 Al at 1.86 to 1.97 Å", "Bader_charge_e": -1.67}]}, {"line": "Al 2p", "atom": "Al4", "which": "the Al whose bonds the defect changes most, or one of several such, which is on or near a site of its own, 2.1 Å from the nearest part of the defect", "neighbours_in_r²SCAN": "5 O at 1.74 to 1.96 Å", "Bader_charge_in_r²SCAN_e": 2.48, "against": "the line of Al in the perfect crystal", "shift_eV": {"r²SCAN": 0.77, "HSE06": 0.8, "PBEsol": 0.76}, "agreement_between_methods": "The three methods agree on the sign. They span 0.04 eV, or 5% of their mean size.", "parts_in_r²SCAN_eV": {"initial_state": 0.77, "screening": 0.0}, "alignment_and_images_included_in_r²SCAN_eV": 0.3, "reference_sites_in_r²SCAN": [{"neighbours": "6 O at 1.86 to 1.97 Å", "Bader_charge_e": 2.51}]}], "structure_in_r²SCAN": {"shape": "One Ca lies 0.48 Å from a 6-fold site of Al, with 7 O at 2.10 to 2.87 Å. A 4-fold site of O is empty, 1.45 Å from the Ca.", "largest_force_eV_per_Å": 0.02, "nearest_and_most_shifted_atoms": {"columns": "atom, x, y and z (Å from the defect's middle), Bader charge (e), and initial-state shift (eV; Al 2p, Ca 2p and O 1s) from its own site in the perfect crystal, or for one of the defect's own atoms from its reference", "rows": ["Ca1 -0.384 0.571 -0.223 +1.51 +2.59", "O2 0.281 2.501 0.266 -1.61 -0.46", "O3 -2.433 0.678 0.251 -1.61 -0.44", "Al4 1.987 -0.594 1.656 +2.48 +0.77", "Al5 -0.708 -2.185 1.234 +2.46 +0.75", "Al6 2.028 -0.574 -1.303 +2.48 +0.55", "O7 -1.315 -0.527 -1.998 -1.64 -0.27", "O8 1.028 0.731 -2.026 -1.63 -0.04", "O9 2.445 0.631 0.192 -1.68 +1.03", "O10 2.488 -1.776 0.222 -1.68 +1.00", "O11 -1.263 2.089 -1.989 -1.64 -0.46", "O12 0.890 -1.931 2.323 -1.68 +1.01", "O13 1.036 0.839 2.253 -1.67 +0.81", "O14 -1.248 -0.689 2.279 -1.67 +0.94", "O15 1.076 -2.008 -1.875 -1.67 +0.70", "O16 -2.155 -1.842 0.218 -1.67 +0.67", "O17 -1.282 -3.300 2.469 -1.68 +0.80"]}, "references": {"Ca_Al(-1)": "One Ca lies on a 6-fold site of Al, with 6 O at 2.08 to 2.29 Å."}, "primitive_cell_Å": ["-4.7596 0.0000 0.0000", "2.3798 -4.1219 0.0000", "-2.3798 1.3740 4.3321"], "supercell_matrix": [[-2, -3, -1], [0, 2, -1], [3, 0, -1]], "nearest_image_Å": 12.7}, "run_times": ["r²SCAN relaxation in VASP, with core levels and a triplet's single point, 2 runs (189 to 190 atoms): 737 to 769 s each on 16 vCPUs (AMD EPYC, Intel Xeon).", "r²SCAN relaxation of the perfect cell in VASP, with core levels and Bader charges (190 atoms): 284 s on 16 vCPUs (AMD EPYC).", "r²SCAN single point in VASP, and its Bader charges in critic2, 3 runs (189 to 190 atoms): 166 to 246 s each on 16 vCPUs (AMD EPYC).", "r²SCAN single points without a core hole and with each, in VASP, from a semilocal warm-up, 4 runs (189 to 190 atoms): 305 to 572 s each on 16 vCPUs (AMD EPYC).", "HSE06 single point without a core hole, in VASP, from a semilocal warm-up, 3 runs (189 to 190 atoms): 801 to 1,023 s each on 16 vCPUs (AMD EPYC).", "HSE06 single point with a core hole, in VASP, from a semilocal warm-up, 6 runs (189 to 190 atoms): 978 to 1,133 s each on 16 vCPUs (AMD EPYC, Intel Xeon).", "PBEsol single points without a core hole and with each, in VASP, from a semilocal warm-up, 4 runs (189 to 190 atoms): 177 to 710 s each on 16 vCPUs (AMD EPYC, Intel Xeon).", "PBEsol single point without a core hole, in VASP, from a semilocal warm-up (190 atoms): 63 s on 16 vCPUs (Intel Xeon)."]}